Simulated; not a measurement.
{"conductor": "RuAl (CsCl type)", "boundary": "Σ3 (111)[1-10] symmetric tilt boundary", "disorientation_deg": 60.0, "guest": "Ti in place of Al", "series": ["The resistance that guests add to the Σ3 (111)[1-10] symmetric tilt boundary of RuAl (CsCl type)", "The resistance that Ti adds to conductors' grain boundaries"], "method": "Landauer transmission at zero bias between two semi-infinite perfect crystals, from plane-wave PAW DFT in our DFT code, in r²SCAN, PBEsol and LAK (the meta-GGA of Lebeda, Aschebrock and Kümmel), all on one structure. The junction's potential comes from a slab of 55 atoms, with about 15 Å or more of each crystal, k-points that span 38 Å or more, a Gaussian smearing of 0.1 eV and no search for lower electronic states. Each crystal's potential comes from a bulk run of its own. The plane waves fade out smoothly around 450 eV in r²SCAN, 360 eV in PBEsol and 570 eV in LAK. The conductance per area, G, is averaged over the electrons' energies at 300 K, with the atoms at rest, and is summed over 1,481 inequivalent k-points in r²SCAN, which the program refined. With G₁ and G₂ the perfect crystals' ballistic conductances, the specific resistance is 1/G − (1/G₁ + 1/G₂)/2, a formula that takes the arriving electrons' directions to be randomised. 1 fΩ m² is 10⁻¹⁵ Ω m². Those sizes and methods are of the cell with 6.49 guests per nm². The clean boundary has the same cutoffs, in its own repeat.", "structure_found_by": "The clean boundary is flat, ordered and at 0 K. 1,140 trials on interatomic potentials, ranked by the learned potential PET-MAD, proposed its forms, at the crystal's own composition. r²SCAN relaxed the best in a periodic bicrystal, whose boundaries are about 12 Å apart, and this is the lowest that ended soundly, or the simplest that ties with it. It was then set between two perfect crystals at r²SCAN's lattice, which were held at the offset of that bicrystal's grains, and r²SCAN relaxed the 19 Å between them again, in a slab with about 7 Å or more of each. At 1.62 guests per nm², a learned potential proposed the guest's sites, r²SCAN relaxed 2 of them, and the lowest sound one was taken. Each denser cell starts from that site in a smaller repeat, with no new search, so it needn't be the lowest form at its coverage, and whether it would form wasn't calculated. Every cell was relaxed as a bicrystal with guests at one of its two boundaries, whose grains could part and slide, and then between perfect crystals as the clean one was. The guests are an ordered array, and not a random one. The dilute guest had no moment over 0.1 μB, so no cell has spin.", "tests": "On 15 ordered grain boundaries in 11 conductors, 25 Å of each crystal in the slab changed the resistance by at most 0.5%. Relaxing a region about 10 Å thicker around each of those boundaries changed its resistance by at most 2%. As a second code, SIESTA with TBtrans repeated 200 of our smaller ordered boundaries in PBEsol, on the same structures and by the same formula. Of those, 95 had a guest, and 183 were drawn at random. It gave no result on 2 more. Our DFT code's whole resistance differed from SIESTA's by a median 1.3%, and by at most 20%. In seven null tests, in which the guest was the host's own atom in a shaken supercell, the resistance came within 1.5% of the clean boundary's, and our margin for a real change is twice that. Without the refined run, what the guests add in the main method moved by a median 0.2% of the clean boundary's resistance, and by at most 3%, in 51 cells of 19 cases. A null test at copper's coherent twin was then 3.6% off, so without that run the margin is 7% at a boundary that reflects under a tenth.", "lab_check": "We found no usable measurement of what a known amount of an impurity adds to a boundary's resistance. On elemental metals' clean boundaries this method missed its lab check, as in earlier studies, since real polycrystals resisted up to several times as much.", "the_dilute_site": {"about": "In r²SCAN, PBEsol and RPBE, on r²SCAN's structures, scaled to each method's lattice, at a fixed length and at 0 K. A negative energy favours the boundary over the guest's lowest such site in the bulk. In 20 tests, twice the area moved such an energy by about 0.04 eV on average (3 to 6% of the mean size), and by 0.2 eV at most. The lab check above isn't of these energies.", "sort": "in place of Al", "distance_from_the_boundary's_plane_A": 1.97, "segregation_energy_eV": {"r²SCAN": 0.27, "PBEsol": 0.25, "RPBE": 0.24}}, "by_coverage": [{"guests_per_nm2": 1.62, "guests'_spacing_along_their_rows_and_between_those_A": [8.4, 7.3], "doubts": ["Some of these results are doubtful; see the notes after them."], "results": {"r²SCAN": {"specific_resistance_fOhm_m2": 1.52, "conductance_per_fOhm_m2": 0.4472, "perfect_crystal's_ballistic_conductance_per_fOhm_m2": 1.39, "percent_of_channels_reflected": 67.8, "program's_estimate_of_the_k_sum's_error_in_the_conductance_percent": 0.7}, "PBEsol": {"specific_resistance_fOhm_m2": 1.49, "conductance_per_fOhm_m2": 0.4518, "perfect_crystal's_ballistic_conductance_per_fOhm_m2": 1.39, "percent_of_channels_reflected": 67.4, "program's_estimate_of_the_k_sum's_error_in_the_conductance_percent": 0.8}, "LAK": {"specific_resistance_fOhm_m2": 1.55, "conductance_per_fOhm_m2": 0.4409, "perfect_crystal's_ballistic_conductance_per_fOhm_m2": 1.39, "percent_of_channels_reflected": 68.2, "program's_estimate_of_the_k_sum's_error_in_the_conductance_percent": 0.9}}, "clean_boundary's_specific_resistance_fOhm_m2": {"r²SCAN": 1.5, "PBEsol": 1.5, "LAK": 1.53}, "added_resistance_fOhm_m2": {"r²SCAN": 0.01, "PBEsol": -0.01, "LAK": 0.02}, "added_as_percent_of_the_clean": {"r²SCAN": 1, "PBEsol": 0, "LAK": 1}, "agreement": "The change is within our margin of 3% in every method.", "in_r²SCAN": {"guest's_neighbours_within_1.25_times_its_shortest_bonds_A": {"Ru": [2.54, 2.54, 2.54, 2.54, 2.6, 2.6, 2.6], "Al": [3.02, 3.02, 3.02, 3.11, 3.11, 3.11]}, "widening_over_the_clean_boundary_A": 0.02, "grains'_slide_from_the_start_A": 0.0, "largest_change_in_a_distance_under_3.5_A_from_the_start_A": 0.02, "guest's_Bader_charge_e": 1.45}, "notes_on_the_results": {"doubts": ["In r²SCAN and PBEsol and LAK this cell or the clean one lacks the second, refined self-consistent run, so their difference is less sure."]}}, {"guests_per_nm2": 3.24, "guests'_spacing_along_their_rows_and_between_those_A": [4.2, 7.3], "doubts": ["Some of these results are doubtful; see the notes after them."], "results": {"r²SCAN": {"specific_resistance_fOhm_m2": 1.47, "conductance_per_fOhm_m2": 0.457, "perfect_crystal's_ballistic_conductance_per_fOhm_m2": 1.39, "percent_of_channels_reflected": 67.1, "program's_estimate_of_the_k_sum's_error_in_the_conductance_percent": 0.8}, "PBEsol": {"specific_resistance_fOhm_m2": 1.43, "conductance_per_fOhm_m2": 0.4642, "perfect_crystal's_ballistic_conductance_per_fOhm_m2": 1.39, "percent_of_channels_reflected": 66.5, "program's_estimate_of_the_k_sum's_error_in_the_conductance_percent": 0.8}, "LAK": {"specific_resistance_fOhm_m2": 1.51, "conductance_per_fOhm_m2": 0.4493, "perfect_crystal's_ballistic_conductance_per_fOhm_m2": 1.39, "percent_of_channels_reflected": 67.7, "program's_estimate_of_the_k_sum's_error_in_the_conductance_percent": 0.8}}, "clean_boundary's_specific_resistance_fOhm_m2": {"r²SCAN": 1.5, "PBEsol": 1.5, "LAK": 1.53}, "added_resistance_fOhm_m2": {"r²SCAN": -0.04, "PBEsol": -0.06, "LAK": -0.02}, "added_as_percent_of_the_clean": {"r²SCAN": -2, "PBEsol": -4, "LAK": -1}, "agreement": "The change is within our margin of 3% in some of the methods.", "in_r²SCAN": {"guest's_neighbours_within_1.25_times_its_shortest_bonds_A": {"Ru": [2.55, 2.56, 2.56, 2.56, 2.59, 2.59, 2.61], "Al": [3.01, 3.01, 3.02, 3.1, 3.1, 3.11]}, "widening_over_the_clean_boundary_A": 0.04, "grains'_slide_from_the_start_A": 0.01, "largest_change_in_a_distance_under_3.5_A_from_the_start_A": 0.06, "guest's_Bader_charge_e": 1.45}, "notes_on_the_results": {"doubts": ["In r²SCAN and PBEsol and LAK this cell or the clean one lacks the second, refined self-consistent run, so their difference is less sure."]}}, {"guests_per_nm2": 6.49, "guests'_spacing_along_their_rows_and_between_those_A": [4.2, 3.7], "doubts": ["Some of these results are doubtful; see the notes after them."], "results": {"r²SCAN": {"specific_resistance_fOhm_m2": 1.39, "conductance_per_fOhm_m2": 0.4731, "perfect_crystal's_ballistic_conductance_per_fOhm_m2": 1.39, "percent_of_channels_reflected": 65.9, "program's_estimate_of_the_k_sum's_error_in_the_conductance_percent": 0.8}, "PBEsol": {"specific_resistance_fOhm_m2": 1.35, "conductance_per_fOhm_m2": 0.4822, "perfect_crystal's_ballistic_conductance_per_fOhm_m2": 1.38, "percent_of_channels_reflected": 65.1, "program's_estimate_of_the_k_sum's_error_in_the_conductance_percent": 0.8}, "LAK": {"specific_resistance_fOhm_m2": 1.43, "conductance_per_fOhm_m2": 0.4655, "perfect_crystal's_ballistic_conductance_per_fOhm_m2": 1.39, "percent_of_channels_reflected": 66.5, "program's_estimate_of_the_k_sum's_error_in_the_conductance_percent": 0.8}}, "clean_boundary's_specific_resistance_fOhm_m2": {"r²SCAN": 1.5, "PBEsol": 1.5, "LAK": 1.53}, "added_resistance_fOhm_m2": {"r²SCAN": -0.11, "PBEsol": -0.15, "LAK": -0.1}, "added_as_percent_of_the_clean": {"r²SCAN": -7, "PBEsol": -10, "LAK": -7}, "agreement": "All 3 methods with a value have it lower the resistance, by 7% to 10%.", "in_r²SCAN": {"guest's_neighbours_within_1.25_times_its_shortest_bonds_A": {"Ru": [2.57, 2.57, 2.57, 2.57, 2.59, 2.59, 2.59], "Al": [3.0, 3.0, 3.0, 3.11, 3.11, 3.11]}, "widening_over_the_clean_boundary_A": 0.07, "grains'_slide_from_the_start_A": 0.01, "largest_change_in_a_distance_under_3.5_A_from_the_start_A": 0.08, "guest's_Bader_charge_e": 1.45}, "notes_on_the_results": {"doubts": ["In r²SCAN and PBEsol and LAK this cell or the clean one lacks the second, refined self-consistent run, so their difference is less sure."]}}], "the_boundary": {"about": "In r²SCAN, for the clean boundary in the periodic bicrystal. A bond joins unlike atoms within 3.23 Å. An atom is disturbed if its neighbours lie, as a root mean square, over a tenth of the shortest bond from their places in either grain.", "lattice_constants_A": [2.983, 2.983, 2.983], "energy_J_m2": 1.557, "excess_volume_A3_per_A2": 0.43, "repeat's_area_A2": 15.4, "the_boundary's_plane_is": "a mirror", "disturbed_atoms_per_nm2": 32.4, "net_bonds_missing_per_nm2": 13.0, "shortest_distances_A": {"bicrystal": {"Al–Al": 2.92, "Al–Ru": 2.49, "Ru–Ru": 2.32}, "bulk": {"Al–Al": 2.98, "Al–Ru": 2.58, "Ru–Ru": 2.98}}}, "structure_at_6.49_guests_per_nm2": {"guest's_place_among_the_atoms_between_counted_from_0": 8, "repeat_in_the_plane_A": [[4.2186, 0.0, 0.0], [2.1093, 3.6535, 0.0]], "lower_crystal": {"fills_the_heights_below_A": 3.215, "vectors_A": [[-2.1093, 3.6535, 0.0], [-4.2186, 0.0, 0.0], [-2.1093, 1.2178, 1.7223]], "atoms_A": [["Ru", 2.108, 0.004, 6.229], ["Al", 2.108, 0.004, 8.813]]}, "atoms_between_A": [["Al", 2.108, 0.003, 3.645], ["Ru", 2.108, 2.439, 4.509], ["Al", 4.218, 1.22, 5.363], ["Ru", 2.108, 0.002, 6.242], ["Al", 2.108, 2.437, 7.103], ["Ru", 4.218, 1.219, 7.979], ["Al", 2.108, 0.001, 8.793], ["Ru", 2.108, 2.437, 9.728], ["Ti", 4.218, 1.219, 10.545], ["Ru", 2.108, 0.002, 11.419], ["Al", 2.109, 2.437, 12.476], ["Ru", 2.109, 0.002, 13.752], ["Al", 4.218, 1.22, 14.481], ["Ru", 2.109, 2.439, 15.144], ["Al", 2.109, 0.004, 16.323], ["Ru", 4.218, 1.221, 17.031], ["Al", 2.109, 2.439, 17.889], ["Ru", 2.109, 0.003, 18.811], ["Al", 4.218, 1.221, 19.627], ["Ru", 2.109, 2.438, 20.507], ["Al", 2.109, 0.002, 21.381]], "upper_crystal": {"fills_the_heights_above_A": 21.798, "vectors_A": [[2.1093, -3.6535, 0.0], [4.2186, 0.0, 0.0], [2.1093, -1.2178, 1.7223]], "atoms_A": [["Ru", 2.109, 0.002, 18.784], ["Al", 2.109, 0.002, 21.367]]}}, "notes_on_the_results": {"doubts": ["In r²SCAN the guest hardly binds to this boundary, if at all, so it wouldn't gather there. Its site lies 2.0 Å from the plane."]}, "run_times": ["r²SCAN relaxation between two leads, in our DFT code, 2 runs (37 atoms): 12 to 67 s each on 16 vCPUs (AMD EPYC, AMD EPYC 9755).", "r²SCAN relaxation of a bicrystal and its third vector, in our DFT code, 2 runs (112 atoms): 30 to 91 s each on 32 vCPUs (AMD EPYC, Intel Xeon).", "r²SCAN relaxation between two leads, in our DFT code, 2 runs (74 to 148 atoms): 76 to 289 s each on 32 vCPUs (AMD EPYC 9755, Intel Xeon).", "r²SCAN transmission in our DFT code, 2 runs (110 to 220 atoms): 947 to 5,729 s each on 32 vCPUs (AMD EPYC, AMD EPYC 9755).", "PBEsol transmission in our DFT code, 2 runs (110 to 220 atoms): 1,129 to 2,779 s each on 32 vCPUs (AMD EPYC 9755, Intel Xeon).", "LAK transmission in our DFT code, 2 runs (110 to 220 atoms): 828 to 3,692 s each on 32 vCPUs (AMD EPYC).", "r²SCAN transmission in our DFT code, 2 runs (55 atoms): 186 to 1,093 s each on 16 vCPUs (AMD EPYC 9755, Intel Xeon).", "PBEsol transmission in our DFT code, 2 runs (55 atoms): 139 to 845 s each on 16 vCPUs (AMD EPYC 9755, Intel Xeon 6975P-C).", "LAK transmission in our DFT code, 2 runs (55 atoms): 338 to 1,316 s each on 16 vCPUs (AMD EPYC 9755, Intel Xeon).", "r²SCAN relaxation of a bicrystal and its third vector, in our DFT code, 4 runs (28 to 56 atoms): 13 to 71 s each on 16 vCPUs (AMD EPYC, Intel Xeon)."]}